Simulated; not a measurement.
{"formula": "TiOBr", "space_group": "Pmmn", "property": "band gap and magnetic moments under pressure", "method": {"name": "r²SCAN+U+rVV10 (U = 1.4 eV on Ti), from cells of slightly less and more volume with the shape and atoms relaxed, at 0 K", "program": "dft", "known_error": "In our tests of r²SCAN on nine mostly stiff crystals without moments, the gap's dE/d ln V was on average 1.0 eV from the measured one and its dE/dP 7 meV per GPa, though a soft crystal's error per GPa can be many times that, and those tests say nothing of a magnet's slopes."}, "notes": ["Its molecules, chains or layers are only weakly bound to one another, so the modulus, and any slope per GPa, is rough.", "The remaining notes are on the crystal's structure and ground state.", "r²SCAN+U+rVV10 can choose the wrong magnetic order, or give one to a crystal that really has none.", "A U can give moments to a compound with one d electron that really has none, as it does the metal SrVO₃, and VO₂, whose ions really pair."], "caution": "Some of these results are doubtful; see the notes after them.", "values": {"gap_slope_with_pressure_meV_per_GPa": -12.4, "gap_slope_with_log_volume_eV": 0.38, "least_direct_gap_slope_with_log_volume_eV": 0.23, "log_moment_slope_with_log_volume": 0.08, "hydrostatic_bulk_modulus_GPa": 31.0}, "measured": ["The measured bulk modulus is 33.7 GPa, at room temperature, by x-ray diffraction under pressure, on a powder (Kuntscher et al., arXiv:0806.2396, 2008).", "A bulk modulus that is fitted to volumes under pressure depends on how fast the fit lets it rise with pressure, and can be off by several per cent. At room temperature it also tends to lie below its value at 0 K.", "Measured: bulk modulus 33.7 GPa (orthorhombic layered oxyhalide, ambient-pressure phase, 300 K, synchrotron x-ray powder diffraction)."], "structure": {"origin_choice": 2, "cell": {"a": 3.522, "b": 3.777, "c": 8.505}, "sites": [["Ti", "2a", 0.25, 0.25, 0.1106], ["O", "2b", 0.25, 0.75, 0.0495], ["Br", "2b", 0.25, 0.75, 0.6706]], "relaxed_in": "r²SCAN+U+rVV10 (U = 1.4 eV on Ti)", "starting_structure": "a measured one from the Crystallography Open Database"}, "ground_state": {"method": "r²SCAN+U+rVV10", "program": "dft", "energy_above_hull_meV_per_atom": 0, "band_gap_eV": 1.3, "magnetic_order": "antiferromagnetic"}, "notes_on_the_results": {"notes": ["With 2% less and more volume (steps of 0.02 in ln V), and the shape and atoms relaxed, in the same magnetic order, the pressure changes by +0.71 and −0.53 GPa, which is a bulk modulus of 31.0 GPa. Each 1% of volume changes a by 0.13%, b by 0.06% and c by 0.80%.", "The r²SCAN+U+rVV10 gap changes by −9 meV when squeezed and by +7 meV when stretched, so dE/d ln V is 0.38 eV and dE/dP is −12.4 meV per GPa.", "The least direct gap changes by −5 meV when squeezed and by +4 meV when stretched, so its dE/d ln V is 0.23 eV and its dE/dP is −7.5 meV per GPa.", "The integral of the spin density's size, which is 0.35 μB per atom, changes by −0.16% when squeezed and by +0.14% when stretched, so d ln m/d ln V is 0.08.", "A slope of under 1 eV in the volume is within the method's error, so even its sign is unsure."]}, "run_times": {"this_property": ["r²SCAN+U+rVV10 relaxation in a fixed cell, 7 runs (12 atoms, 168 k-points, spin-polarised): from 12 s (1 step) to 29 s (4 steps) on 16 vCPUs (AMD EPYC), summing to 2.5 min.", "r²SCAN+U+rVV10 single point with band energies, 3 runs (12 atoms, 168 k-points, bands at 60 k-points, spin-polarised): 11 to 16 s each on 16 vCPUs (AMD EPYC), summing to 42 s.", "Together these used 51 vCPU-minutes."]}}